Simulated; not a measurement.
{"film": "amorphous Ga–Zn oxide (Ga:Zn = 1:5)", "defect": "one added H", "series": "Added H atoms in amorphous Ga–Zn oxide (Ga:Zn = 1:5), from site to site", "method": "Plane-wave PAW DFT in our DFT code, at the one k-point (¼, ¼, ¼) and at the film's own fixed lattice. r²SCAN found the structures, with the middle of a smooth cutoff at 330 eV in the searches and then at 540 eV. HSE06, DD-PBE0 and HISS are single points at those structures, at 510 eV. DD-PBE0 has 1/ε∞ = 0.288 of exact exchange, by the film's calculated ε∞, and HISS is a double range-separated hybrid. An even number of electrons was relaxed without spin, and then tested for a lower magnetic state in r²SCAN, but in the hybrids only at saddles with a narrow gap. \"HSE06, relaxed\" is no single point, but has each structure converged again in HSE06. At each charge DFT relaxed starting structures about the site, and for a full shell that stayed there a learned potential proposed more. The lowest form at the site was taken, which needn't be the lowest in the cell. Where hops were searched, it then settled, step by step, into any lower minimum that it reaches with its electrons kept, either over less than 0.2 eV or, if that minimum is no hop away, by a way no higher than its lowest hop. Values are for the settled form unless they say otherwise. H was searched throughout one sphere, of radius 3.5 Å about an O, so its forms lie at different places. At +1 it's a hydroxyl. At −1 it was searched as H⁻ on metal, and separately as a hydroxyl beside two electrons that metals trap within 4.2 Å of the H, and a level takes the lower of those in each method unless it says otherwise. That second search mostly began by drawing two metals together as the O between them made way. It had no learned potential, hops or settling, so how fast its form arises is unknown, and charge 0 wasn't started from it. A formation energy has the Fermi level at the conduction edge, counts O from ½O₂ and H from ½H₂ at rest, and has Kumagai and Oba's correction for a charge's images. A level (q/q′) is the Fermi level at which those charges tie. Levels are counted from the same method's conduction edge in the perfect cell, with its atoms at rest, so a negative one is in the gap and a positive one in the band. That edge is at Γ, from a 2×2×2 mesh. Electrons that spread over more than a quarter of the atoms are the band's, and give no value. Atoms' shares and charges, lengths and harmonic wavenumbers are r²SCAN's. A free energy adds the ideal gas and three modes for each atom that comes or goes, and no other change in the film's vibrations or edges. To see whether the glass itself had relaxed, each full shell's form was undone, with any missing O put back in the best of up to 25 holes. A form one hop away wasn't, and may include such a gain. It's the end of one of the lowest few hops, and others may end lower. In, Ga and Zn count as bonded to O within 2.65, 2.35 and 2.5 Å, and to H within 2.45, 2.2 and 2.25. A bond to O is broken or made if it passes that by 0.15 Å on both sides. Coordinates are in Å from the O, the vacant site, the H or the middle of two H.", "film's_making": "The film is modelled by 7 cubic, periodic and stoichiometric cells of 150 atoms, with no surface and no hydrogen of their own. A learned potential cooled each from a melt, at 30 K/ps from 1,900 to 700 K, at no pressure. Most compositions were cooled more slowly, but those like this one then tend to crystallise. 1 more of this film's cells was dropped for beginning to crystallise. r²SCAN relaxed the cells to zero pressure, though a cube keeps a shear stress of about 1 GPa, and aged them: it put a vacancy (neutral, and +2) or a proton at each O, or a hydride beside each metal atom, relaxed, undid that and relaxed again, and kept any form that was over 0.04 eV lower with no O–O or metal–metal bond. A wider search can still find lower ones. A sputtered or ALD film isn't made so, and its structure may differ.", "known_errors": "At 34 sites r²SCAN's search was repeated with twice the effort and another seed. Of their 60 forms, 49 kept their energy within 0.05 eV. Seven came out lower, by up to 0.4 eV (about 30% of r²SCAN's gap), and four higher, by up to 0.75. Forms in five compositions were relaxed again in cells eight times as large, in r²SCAN at the lower cutoff and with no new search. Some bare vacancies then gave their electrons to the band, and fell by 0.4 to 1.5 eV (30% of r²SCAN's gap or more), so the small cell can hold forms that a film wouldn't. They were all three neutral ones whose filled level lay within 0.3 eV of the conduction edge, three of 13 from there to 0.7, and seven of nine at +1 within 0.6, but none of 13 deeper forms. With electrons kept at the defect, 39 levels moved by 0.05 eV (root mean square; 4% of that gap), and 81 formation energies by 0.06, but 20 others, in which more than five atoms move over 0.5 Å, by 0.18 (15%). At the same structures, 16 r²SCAN levels differed in VASP by 0.04 eV, and 40 formation energies by 0.07 (root mean squares; 3 and 5% of the gap). From each method's conduction edge, 29 levels lay on average 0.57 eV higher in r²SCAN than in the RPA with G₀W₀'s edge, and 0.40 higher in HSE06 (19 and 14% of G₀W₀'s gap). DD-PBE0's and HISS's differed from the RPA's by 2 and 5% of it (root mean squares), though their gaps are 17% wider. Those tests were made before the hydroxyl was searched at −1. With about twice the starts its energy stayed within 0.05 eV at 17 of 24 sites, fell at six, by up to 0.3 eV (about 25% of r²SCAN's gap), and rose at one, by 0.4. A site then also starts from the whole cell's other minima, which lowered about one in eight, by a median of 0.3 eV and up to 1.2. Others may be missed by as much. In cells eight times as large, 20 forms with two electrons trapped beside one H were relaxed again too. Five of the nine whose filled level lay over r²SCAN's conduction edge or within 0.3 eV of it gave them to the band, but none of 11 deeper ones. With their electrons kept, their levels moved by 0.05 eV (root mean square; 3% of r²SCAN's gap). With the hydroxyl, 13 r²SCAN levels differed in VASP by 0.02 eV (2% of the gap), and 11 lay on average 0.57 eV over the RPA's, HSE06's 0.36 over, DD-PBE0's 0.04 under and HISS's 0.06 over (19, 12, 1 and 2% of G₀W₀'s gap). The correction for images puts its whole charge at the H, which by a model of two point charges lowers its level by about 0.02 eV.", "lab_check": "We found no measured thermodynamic level or formation energy of this defect in an amorphous film, so those and their trends with composition are unchecked. r²SCAN and HSE06 make H a shallow donor in crystalline ZnO, In₂O₃ and β-Ga₂O₃, as H or muonium is observed to be, while DD-PBE0 and HISS put its (+1/−1) level 0.3 eV under β-Ga₂O₃'s conduction edge. In dense amorphous InGaZnO₄ each method makes the lowest H⁺ stabler than the lowest H⁻ up to the conduction edge, in all eight cells, and in HSE06 no neutral atom was stable at any of 58 sites, as measured carriers and muons imply. A hydroxyl beside two trapped electrons, which was searched after that check, is stabler than the cell's lowest H⁺ at the edge in one of them in DD-PBE0 and HISS, and in none in r²SCAN or HSE06. With no bar set, H⁻'s filled level there (at the 50 or so sites where it stood out from the valence band) was on average 27% shallower in HSE06 than a measured state that grows with H but may be OH's, and 3 to 6% deeper in HISS and DD-PBE0. Five of hydrogen's harmonic wavenumbers in crystalline ZnO and In₂O₃ were 5.3% from measured ones in r²SCAN (root mean square, with the stretches' anharmonicity taken out), which just misses our bar of 5%. HSE06's gap of amorphous InGaZnO₄ is 21% under measured ones, and DD-PBE0's and HISS's are 8 to 9% over.", "cell": {"atoms": "Ga12 Zn60 O78", "side_Å": 12.41, "film's_density_g/cm³": 5.27}, "site": "cell 3, site 90, an O that was chosen at random, apart from its cell's others", "cell's_gap_eV": {"r²SCAN": 1.32, "HSE06": 2.51, "DD-PBE0": 3.58, "HISS": 3.39, "HSE06, relaxed": 2.53}, "calculated_static_permittivity_in_the_correction": 11.1, "charges": [{"charge": "+1", "starting_structures": "55, of which 11 went to another place or bonding", "hydrogen_is": "a hydroxyl", "hydrogen": [{"nearest_O_Å": 1.008, "next_O_Å": 1.56, "between_those_O_Å": 2.56, "nearest_O's_metals": "Zn at 1.99 Å (4 O), Zn at 2.00 Å (5 O), Zn at 2.07 Å (5 O)", "Bader_charge_e": 0.63}], "from_the_chosen_site_Å": 0.84, "film's_change": {"furthest_move": "Zn by 1.27 Å", "move_over_0.5_Å": "3 Zn, 1 O and 1 Ga", "bonds_broken": "1 Ga–O and 4 Zn–O", "bonds_made": "1 Ga–O and 3 Zn–O"}, "atoms_within_3.5_Å_xyz": "H 0.00 0.00 0.00; O -0.61 0.54 0.59; O 0.82 -0.97 -0.90; Zn -2.37 0.24 -0.29; Zn 1.56 0.47 -1.84; Zn 1.50 -1.82 0.74; Zn -0.24 0.26 2.62; O 1.67 -0.24 2.05; Zn -0.86 2.50 0.87; Zn 2.63 0.85 0.81; O 1.96 2.06 -0.66; O -2.53 -1.65 -0.05; O 0.04 1.31 -2.86; Zn 0.23 -2.22 -2.28; Ga -1.56 -2.44 1.38; O 0.08 -3.11 1.03", "H's_wavenumbers_cm⁻¹": [2827, 1159, 1062], "formation_energy_eV": {"r²SCAN": -0.43, "HSE06": -0.2, "DD-PBE0": 0.28, "HISS": 0.23, "HSE06, relaxed": -0.19}, "of_which_the_images'_correction_in_r²SCAN_eV": 0.14, "to_add_for_a_free_energy_eV": {"for its H, against 0.05 bar of H₂": {"100 °C": 0.43}}}, {"charge": "0", "searched_without": "any start from the hydroxyl beside trapped electrons, which with one electron may be a form too, and the lowest", "starting_structures": "2, of which 1 gave electrons to the conduction band", "hydrogen_is": "H on metal", "hydrogen": [{"nearest_O_Å": 2.447, "its_metals": "Zn at 1.68 Å (3 O), Zn at 1.83 Å (4 O)", "Bader_charge_e": -0.27}], "from_the_chosen_site_Å": 3.4, "film's_change": {"furthest_move": "O by 1.24 Å", "move_over_0.5_Å": "1 O and 2 Zn", "bonds_broken": "3 Zn–O", "bonds_made": "3 Zn–O"}, "formation_energy_eV": {"r²SCAN": 1.84, "HSE06": 2.38, "DD-PBE0": 2.47, "HISS": 2.63, "HSE06, relaxed": 2.32}}, {"charge": "−1", "searched_as": "H⁻ on metal", "starting_structures": "45, of which 12 went to another place or bonding and 6 gave electrons to the conduction band", "hydrogen_is": "H on metal", "hydrogen": [{"nearest_O_Å": 2.512, "its_metals": "Zn at 1.62 Å (3 O), Zn at 1.80 Å (4 O)", "Bader_charge_e": -0.43}], "from_the_chosen_site_Å": 3.36, "film's_change": {"furthest_move": "O by 1.40 Å", "move_over_0.5_Å": "3 O and 1 Zn", "bonds_broken": "4 Zn–O", "bonds_made": "3 Zn–O"}, "atoms_within_3.5_Å_xyz": "H 0.00 0.00 0.00; Zn -1.28 0.12 -0.99; Zn 0.54 1.21 1.22; O 2.37 0.72 0.44; O -1.22 2.24 0.94; O -0.61 -0.02 -2.75; O -2.76 -0.56 0.10; O -0.10 0.19 2.82; Zn -2.51 0.91 1.36; Zn 0.81 -1.25 -2.65; Zn 2.96 -1.17 0.26; O 2.50 -0.98 -1.81; Zn 2.87 1.00 -1.49; Zn -1.22 -1.38 2.85; Zn 0.07 1.79 -2.97", "H's_wavenumbers_cm⁻¹": [1615, 840, 536], "highest_filled_Kohn–Sham_level_with_over_8%_on_H,_where_near_or_over_the_valence_edge_eV": {"r²SCAN": -0.89, "HSE06": -1.99, "DD-PBE0": -3.03, "HISS": -2.76, "HSE06, relaxed": -1.99}, "formation_energy_eV": {"r²SCAN": 0.85, "HSE06": 0.68, "DD-PBE0": 0.23, "HISS": 0.36, "HSE06, relaxed": 0.67}, "of_which_the_images'_correction_in_r²SCAN_eV": 0.15, "a_lower_form_one_hop_away": {"hop": "H moves among the metals", "barrier_in_r²SCAN_eV": 0.4, "formation_energy_eV": {"r²SCAN": 0.69, "HSE06": 0.49, "DD-PBE0": 0.04, "HISS": 0.19, "HSE06, relaxed": 0.48}}, "to_add_for_a_free_energy_eV": {"for its H, against 0.05 bar of H₂": {"100 °C": 0.3}}}, {"charge": "−1", "searched_as": "a hydroxyl beside two trapped electrons", "starting_structures": "89, of which 20 gave electrons to the conduction band, 2 trapped their charge elsewhere in the film and 12 went to another place or bonding, but the structure given came from the searches for H⁻ and its hops", "hydrogen_is": "a hydroxyl", "hydrogen": [{"nearest_O_Å": 0.97, "next_O_Å": 2.11, "between_those_O_Å": 3.03, "nearest_O's_metals": "Zn at 2.06 Å (5 O), Zn at 2.07 Å (4 O), Zn at 2.10 Å (3 O)", "Bader_charge_e": 0.57}], "trapped_electrons": {"of_the_highest_filled_level": "Zn with 3 O has 23% (and gains 0.56 e), Zn with 3 O has 18% (and gains 0.45 e)", "closest_of_those_metals": "Zn–Zn at 2.38 Å, against 3.12 in the perfect film"}, "from_the_chosen_site_Å": 2.42, "film's_change": {"furthest_move": "O by 1.15 Å", "move_over_0.5_Å": "3 O and 4 Zn", "bonds_broken": "5 Zn–O", "bonds_made": "3 Zn–O"}, "atoms_within_3.5_Å_xyz": "H 0.00 0.00 0.00; O -0.71 0.66 0.07; O 1.41 -1.24 -0.97; O 1.59 0.37 1.35; Zn 2.07 0.70 -0.61; Zn -0.33 1.10 2.05; Zn -0.42 -1.60 -1.74; Zn -2.27 -0.51 -0.70; Zn -0.72 1.45 -1.84; Zn 2.12 -1.51 1.10; O 1.20 1.58 -2.16; O -2.17 1.99 1.84", "H's_wavenumbers_cm⁻¹": [3604, 916, 817], "trapped_electrons'_Kohn–Sham_level_eV": {"r²SCAN": -0.21, "HSE06": -0.78, "DD-PBE0": -1.7, "HISS": -1.21, "HSE06, relaxed": -0.82}, "formation_energy_eV": {"r²SCAN": 0.82, "HSE06": 0.63, "DD-PBE0": 0.22, "HISS": 0.46, "HSE06, relaxed": 0.61}, "of_which_the_images'_correction_in_r²SCAN_eV": 0.14, "relaxed_at_+1,_in_r²SCAN_at_the_lower_cutoff": {"over_the_form_given_at_+1_eV": 0.46, "film's_furthest_atom_from_its_first_place_Å": 0.7}}], "level_(+1/−1)_from_the_conduction_edge_eV": {"r²SCAN": 0.63, "HSE06": 0.42, "DD-PBE0": -0.03, "HISS": 0.06, "HSE06, relaxed": 0.4}, "that_level_with_each_form_at_−1_eV": {"searched as H⁻ on metal": {"r²SCAN": 0.64, "HSE06": 0.44, "DD-PBE0": -0.02, "HISS": 0.06, "HSE06, relaxed": 0.43}, "searched as a hydroxyl beside two trapped electrons": {"r²SCAN": 0.63, "HSE06": 0.42, "DD-PBE0": -0.03, "HISS": 0.12, "HSE06, relaxed": 0.4}}, "that_level_with_the_lower_forms_one_hop_away_eV": {"r²SCAN": 0.56, "HSE06": 0.35, "DD-PBE0": -0.12, "HISS": -0.02, "HSE06, relaxed": 0.33}, "stable_charge_at_the_conduction_edge,_before_any_hop": {"r²SCAN": "+1", "HSE06": "+1", "DD-PBE0": "−1", "HISS": "+1", "HSE06, relaxed": "+1"}, "those_methods_agree_on_it": false, "notes": ["At charge +1, the film doesn't go back once the defect is undone, but in r²SCAN stays 0.58 eV over where it began.", "In HISS, the other charge is the stable one after that hop.", "In the second form at −1, in r²SCAN, the highest filled level lies over the conduction edge or within 0.3 eV of it, so in a larger cell the band may take its electrons.", "In the second form at −1, the film doesn't go back once the defect is undone, but in r²SCAN stays 0.07 eV over where it began."], "note_on_the_runs": "A run of rough relaxations has up to four, with the time of all and the steps of the longest.", "run_times": ["rough r²SCAN relaxations of a search, in our DFT code, 58 runs (150 to 151 atoms): 62 to 3,086 s each on 4 vCPUs (AMD EPYC, Intel Xeon).", "relaxations with a learned potential, and not DFT, 2 runs (151 atoms): 4 to 5 s each on one shared H100.", "r²SCAN relaxation and single point, in our DFT code, 7 runs (150 to 151 atoms): 150 to 453 s each on 8 vCPUs (AMD EPYC, Intel Xeon).", "single points in HSE06, DD-PBE0, HISS, with the search for lower states, in our DFT code, 5 runs (150 to 151 atoms): 38 to 155 s each on one H100.", "HSE06 relaxation and single point, in our DFT code, 5 runs (150 to 151 atoms): 21 to 57 s each on one H100.", "r²SCAN force constants by finite differences, in our DFT code, 3 runs (151 atoms): 133 to 851 s each on 8 vCPUs (AMD EPYC, Intel Xeon).", "the molecule H₂ in each method, in our DFT code (2 atoms): 46 s on one H200.", "single points in r²SCAN, HSE06, DD-PBE0, HISS, with the search for lower states, in our DFT code (150 atoms): 154 s on one H100.", "single points in HSE06, with the search for lower states, in our DFT code (150 atoms): 33 s on one H100."]}